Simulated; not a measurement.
{"material": "amorphous InPO₄ on GaN", "family": "amorphous insulators on GaN and silicon carbide", "design": {"channel": "GaN", "host": "P", "guest": "In", "share": 0.5, "nitrogen": 0}, "what": "one periodic stack of amorphous InPO₄ and GaN(0001), with two interfaces", "formula": "Ga120In20H18N120O89P20", "method": "Quenched from the melt with the learned potential PET-MAD, and partly relaxed in r²SCAN with the channel's inner planes held. The barriers use this stack's line-up, HSE06 edges for the channel, and dielectric-dependent PBE0 edges for the vibrating glass. The channel is two mirrored halves, whose backs are capped with hydrogen and face each other across a gap.", "check_against_measurements": {"summary": "Barriers for holes were compared with 18 photoemission values from three groups, mostly of simple oxides on GaN. A change of insulator within one group's values was 0.63 eV off, against 1.03 eV for predicting no change, but among the metal oxides alone it was hardly better than predicting no change. Barriers for electrons failed the same check (1.6 eV off, no better than no change), and oxynitrides, the interface's own dipole and the other properties are unchecked.", "properties": {"barrier for holes": {"bar": "missed, with an error in a change of 0.63 eV, where 0.5 was allowed and predicting no change gives 1.03", "least_change_taken_as_resolved": "0.65 eV"}}, "failed": {"barrier for electrons": "an error in a change of 1.63 eV, against a bar of 0.50 and 1.60 for predicting no change"}}, "known_limit": "Against 12 measured cases on GaN and SiC, ten of this method's conduction edges were within about 0.8 eV, as often high as low. MgO's was about 3 eV too low, and that of an oxide of Al and Ti 1.5 eV too high. So a change in the barrier for electrons between insulators was no better than predicting none.", "caveats": ["By our own rule, a cell is partly crystallised if its cations' strongest Bragg peak is over half a perfect crystal's. Glassy ones have 0.15 to 0.4 of it, and some lie between.", "The hybrid's gaps of these glasses can miss those of real films by about 2 eV either way. Silica's is 9.9 eV against a measured 8.9 (Afanas'ev and Stesmans, 2000), and MgO's barriers on GaN are 2.3 eV for holes and 0.1 for electrons, against a measured 1.2 and 2.8 (Supardan and colleagues, 2019)."], "quench_ps": 13.8, "partly_crystallised": false, "strongest_bragg_peak_of_the_cations": 0.187, "barriers_ev": {"electrons": 1.11, "holes": 1.727}, "r2scan_gap_at_one_k_point_ev": 2.195, "largest_force_left_ev_angstrom": 0.053, "structure_from_learned_potential": {"lattice_angstrom": [[9.567, 5.524, 0.0], [-9.567, 5.524, 0.0], [0.0, 0.0, 48.144]], "sites_fractional": [["Ga", 0.9831, 0.4909, 0.586], ["Ga", 0.1644, 0.8279, 0.5815], ["Ga", 0.9953, 0.996, 0.5827], ["Ga", 0.1667, 0.3328, 0.5825], ["Ga", 0.3299, 0.6658, 0.5819], ["Ga", 0.3304, 0.1675, 0.5835], ["Ga", 0.5015, 0.5022, 0.5806], ["Ga", 0.6638, 0.834, 0.5836], ["Ga", 0.499, 0.0045, 0.581], ["Ga", 0.6786, 0.3348, 0.5814], ["Ga", 0.823, 0.6632, 0.583], ["Ga", 0.8267, 0.1651, 0.5832], ["N", 0.1587, 0.6582, 0.569], ["N", 0.3291, 0.0011, 0.5699], ["N", 0.1629, 0.1639, 0.5696], ["N", 0.3323, 0.4992, 0.5694], ["N", 0.4956, 0.835, 0.5696], ["N", 0.5027, 0.3302, 0.5706], ["N", 0.6648, 0.6683, 0.5681], ["N", 0.832, 0.9995, 0.5695], ["N", 0.6659, 0.1649, 0.5671], ["N", 0.8339, 0.509, 0.5677], ["N", 0.9958, 0.829, 0.5706], ["N", 0.9984, 0.3315, 0.5714], ["Ga", 0.1648, 0.6646, 0.5292], ["Ga", 0.3329, 0.0004, 0.529], ["Ga", 0.1658, 0.1659, 0.529], ["Ga", 0.333, 0.5001, 0.5287], ["Ga", 0.4998, 0.8335, 0.5291], ["Ga", 0.5009, 0.3323, 0.5293], ["Ga", 0.6674, 0.6674, 0.5284], ["Ga", 0.8329, 0.9998, 0.5292], ["Ga", 0.6672, 0.1667, 0.5278], ["Ga", 0.8346, 0.502, 0.5284], ["Ga", 0.9988, 0.832, 0.5293], ["Ga", 0.9994, 0.3337, 0.5299], ["N", 0.0, 0.5, 0.5155], ["N", 0.1667, 0.8333, 0.5155], ["N", 0.0, 0.0, 0.5155], ["N", 0.1667, 0.3333, 0.5155], ["N", 0.3333, 0.6667, 0.5155], ["N", 0.3333, 0.1667, 0.5155], ["N", 0.5, 0.5, 0.5155], ["N", 0.6667, 0.8333, 0.5155], ["N", 0.5, 0.0, 0.5155], ["N", 0.6667, 0.3333, 0.5155], ["N", 0.8333, 0.6667, 0.5155], ["N", 0.8333, 0.1667, 0.5155], ["Ga", 0.0, 0.5, 0.4749], ["Ga", 0.1667, 0.8333, 0.4749], ["Ga", 0.0, 0.0, 0.4749], ["Ga", 0.1667, 0.3333, 0.4749], ["Ga", 0.3333, 0.6667, 0.4749], ["Ga", 0.3333, 0.1667, 0.4749], ["Ga", 0.5, 0.5, 0.4749], ["Ga", 0.6667, 0.8333, 0.4749], ["Ga", 0.5, 0.0, 0.4749], ["Ga", 0.6667, 0.3333, 0.4749], ["Ga", 0.8333, 0.6667, 0.4749], ["Ga", 0.8333, 0.1667, 0.4749], ["N", 0.1667, 0.6667, 0.4616], ["N", 0.3333, 1.0, 0.4616], ["N", 0.1667, 0.1667, 0.4616], ["N", 0.3333, 0.5, 0.4616], ["N", 0.5, 0.8333, 0.4616], ["N", 0.5, 0.3333, 0.4616], ["N", 0.6667, 0.6667, 0.4616], ["N", 0.8333, 1.0, 0.4616], ["N", 0.6667, 0.1667, 0.4616], ["N", 0.8333, 0.5, 0.4616], ["N", 0.0, 0.8333, 0.4616], ["N", 1.0, 0.3333, 0.4616], ["Ga", 0.1667, 0.6667, 0.4209], ["Ga", 0.3333, 1.0, 0.4209], ["Ga", 0.1667, 0.1667, 0.4209], ["Ga", 0.3333, 0.5, 0.4209], ["Ga", 0.5, 0.8333, 0.4209], ["Ga", 0.5, 0.3333, 0.4209], ["Ga", 0.6667, 0.6667, 0.4209], ["Ga", 0.8333, 1.0, 0.4209], ["Ga", 0.6667, 0.1667, 0.4209], ["Ga", 0.8333, 0.5, 0.4209], ["Ga", 0.0, 0.8333, 0.4209], ["Ga", 1.0, 0.3333, 0.4209], ["N", 0.0, 0.5, 0.4076], ["N", 0.1667, 0.8333, 0.4076], ["N", 0.0, 0.0, 0.4076], ["N", 0.1667, 0.3333, 0.4076], ["N", 0.3333, 0.6667, 0.4076], ["N", 0.3333, 0.1667, 0.4076], ["N", 0.5, 0.5, 0.4076], ["N", 0.6667, 0.8333, 0.4076], ["N", 0.5, 0.0, 0.4076], ["N", 0.6667, 0.3333, 0.4076], ["N", 0.8333, 0.6667, 0.4076], ["N", 0.8333, 0.1667, 0.4076], ["Ga", 0.0, 0.5, 0.367], ["Ga", 0.1667, 0.8333, 0.367], ["Ga", 0.0, 0.0, 0.367], ["Ga", 0.1667, 0.3333, 0.367], ["Ga", 0.3333, 0.6667, 0.367], ["Ga", 0.3333, 0.1667, 0.367], ["Ga", 0.5, 0.5, 0.367], ["Ga", 0.6667, 0.8333, 0.367], ["Ga", 0.5, 0.0, 0.367], ["Ga", 0.6667, 0.3333, 0.367], ["Ga", 0.8333, 0.6667, 0.367], ["Ga", 0.8333, 0.1667, 0.367], ["N", 0.1667, 0.6667, 0.3537], ["N", 0.3333, 1.0, 0.3537], ["N", 0.1667, 0.1667, 0.3537], ["N", 0.3333, 0.5, 0.3537], ["N", 0.5, 0.8333, 0.3537], ["N", 0.5, 0.3333, 0.3537], ["N", 0.6667, 0.6667, 0.3537], ["N", 0.8333, 1.0, 0.3537], ["N", 0.6667, 0.1667, 0.3537], ["N", 0.8333, 0.5, 0.3537], ["N", 0.0, 0.8333, 0.3537], ["N", 1.0, 0.3333, 0.3537], ["H", 0.3333, 1.0, 0.3325], ["H", 0.1667, 0.1667, 0.3325], ["H", 0.3333, 0.5, 0.3325], ["H", 0.5, 0.8333, 0.3325], ["H", 0.6667, 0.6667, 0.3325], ["H", 0.6667, 0.1667, 0.3325], ["H", 0.8333, 0.5, 0.3325], ["H", 0.0, 0.8333, 0.3325], ["H", 1.0, 0.3333, 0.3325], ["Ga", 0.0021, 0.496, 0.9998], ["Ga", 0.1649, 0.8332, 0.9995], ["Ga", 0.001, 0.9977, 0.0003], ["Ga", 0.1697, 0.3352, 0.0014], ["Ga", 0.3352, 0.6665, 0.0013], ["Ga", 0.3404, 0.1701, 0.9986], ["Ga", 0.4994, 0.4998, 0.0006], ["Ga", 0.6638, 0.8305, 1.0], ["Ga", 0.5025, 0.9984, 0.0019], ["Ga", 0.666, 0.329, 0.0006], ["Ga", 0.8358, 0.669, 0.0004], ["Ga", 0.8387, 0.1674, 0.0006], ["N", 0.1659, 0.6665, 0.0125], ["N", 0.334, 0.0008, 0.0123], ["N", 0.1709, 0.1665, 0.0119], ["N", 0.3322, 0.5003, 0.0146], ["N", 0.5006, 0.8319, 0.0153], ["N", 0.5025, 0.3337, 0.0138], ["N", 0.669, 0.6675, 0.0133], ["N", 0.8335, 0.9975, 0.0126], ["N", 0.6708, 0.1649, 0.0138], ["N", 0.8342, 0.4984, 0.0118], ["N", 0.0015, 0.8334, 0.0148], ["N", 0.0025, 0.3325, 0.015], ["Ga", 0.1665, 0.6668, 0.0535], ["Ga", 0.3329, 0.0002, 0.0534], ["Ga", 0.1675, 0.1665, 0.0534], ["Ga", 0.3332, 0.5002, 0.0544], ["Ga", 0.5004, 0.8329, 0.0547], ["Ga", 0.5001, 0.3334, 0.054], ["Ga", 0.6671, 0.6671, 0.0537], ["Ga", 0.8332, 0.9994, 0.0535], ["Ga", 0.6677, 0.1665, 0.0541], ["Ga", 0.8336, 0.5, 0.0533], ["Ga", 0.0003, 0.8333, 0.0543], ["Ga", 0.0004, 0.3334, 0.0545], ["N", 0.0, 0.5, 0.0672], ["N", 0.1667, 0.8333, 0.0672], ["N", 0.0, 0.0, 0.0672], ["N", 0.1667, 0.3333, 0.0672], ["N", 0.3333, 0.6667, 0.0672], ["N", 0.3333, 0.1667, 0.0672], ["N", 0.5, 0.5, 0.0672], ["N", 0.6667, 0.8333, 0.0672], ["N", 0.5, 0.0, 0.0672], ["N", 0.6667, 0.3333, 0.0672], ["N", 0.8333, 0.6667, 0.0672], ["N", 0.8333, 0.1667, 0.0672], ["Ga", 0.0, 0.5, 0.1079], ["Ga", 0.1667, 0.8333, 0.1079], ["Ga", 0.0, 0.0, 0.1079], ["Ga", 0.1667, 0.3333, 0.1079], ["Ga", 0.3333, 0.6667, 0.1079], ["Ga", 0.3333, 0.1667, 0.1079], ["Ga", 0.5, 0.5, 0.1079], ["Ga", 0.6667, 0.8333, 0.1079], ["Ga", 0.5, 0.0, 0.1079], ["Ga", 0.6667, 0.3333, 0.1079], ["Ga", 0.8333, 0.6667, 0.1079], ["Ga", 0.8333, 0.1667, 0.1079], ["N", 0.1667, 0.6667, 0.1212], ["N", 0.3333, 1.0, 0.1212], ["N", 0.1667, 0.1667, 0.1212], ["N", 0.3333, 0.5, 0.1212], ["N", 0.5, 0.8333, 0.1212], ["N", 0.5, 0.3333, 0.1212], ["N", 0.6667, 0.6667, 0.1212], ["N", 0.8333, 1.0, 0.1212], ["N", 0.6667, 0.1667, 0.1212], ["N", 0.8333, 0.5, 0.1212], ["N", 0.0, 0.8333, 0.1212], ["N", 1.0, 0.3333, 0.1212], ["Ga", 0.1667, 0.6667, 0.1618], ["Ga", 0.3333, 1.0, 0.1618], ["Ga", 0.1667, 0.1667, 0.1618], ["Ga", 0.3333, 0.5, 0.1618], ["Ga", 0.5, 0.8333, 0.1618], ["Ga", 0.5, 0.3333, 0.1618], ["Ga", 0.6667, 0.6667, 0.1618], ["Ga", 0.8333, 1.0, 0.1618], ["Ga", 0.6667, 0.1667, 0.1618], ["Ga", 0.8333, 0.5, 0.1618], ["Ga", 0.0, 0.8333, 0.1618], ["Ga", 1.0, 0.3333, 0.1618], ["N", 0.0, 0.5, 0.1751], ["N", 0.1667, 0.8333, 0.1751], ["N", 0.0, 0.0, 0.1751], ["N", 0.1667, 0.3333, 0.1751], ["N", 0.3333, 0.6667, 0.1751], ["N", 0.3333, 0.1667, 0.1751], ["N", 0.5, 0.5, 0.1751], ["N", 0.6667, 0.8333, 0.1751], ["N", 0.5, 0.0, 0.1751], ["N", 0.6667, 0.3333, 0.1751], ["N", 0.8333, 0.6667, 0.1751], ["N", 0.8333, 0.1667, 0.1751], ["Ga", 0.0, 0.5, 0.2158], ["Ga", 0.1667, 0.8333, 0.2158], ["Ga", 0.0, 0.0, 0.2158], ["Ga", 0.1667, 0.3333, 0.2158], ["Ga", 0.3333, 0.6667, 0.2158], ["Ga", 0.3333, 0.1667, 0.2158], ["Ga", 0.5, 0.5, 0.2158], ["Ga", 0.6667, 0.8333, 0.2158], ["Ga", 0.5, 0.0, 0.2158], ["Ga", 0.6667, 0.3333, 0.2158], ["Ga", 0.8333, 0.6667, 0.2158], ["Ga", 0.8333, 0.1667, 0.2158], ["N", 0.1667, 0.6667, 0.2291], ["N", 0.3333, 1.0, 0.2291], ["N", 0.1667, 0.1667, 0.2291], ["N", 0.3333, 0.5, 0.2291], ["N", 0.5, 0.8333, 0.2291], ["N", 0.5, 0.3333, 0.2291], ["N", 0.6667, 0.6667, 0.2291], ["N", 0.8333, 1.0, 0.2291], ["N", 0.6667, 0.1667, 0.2291], ["N", 0.8333, 0.5, 0.2291], ["N", 0.0, 0.8333, 0.2291], ["N", 1.0, 0.3333, 0.2291], ["H", 0.3333, 1.0, 0.2503], ["H", 0.1667, 0.1667, 0.2503], ["H", 0.3333, 0.5, 0.2503], ["H", 0.5, 0.8333, 0.2503], ["H", 0.6667, 0.6667, 0.2503], ["H", 0.6667, 0.1667, 0.2503], ["H", 0.8333, 0.5, 0.2503], ["H", 0.0, 0.8333, 0.2503], ["H", 1.0, 0.3333, 0.2503], ["O", 0.1146, 0.1295, 0.8921], ["O", 0.927, 0.365, 0.8536], ["O", 0.7874, 0.7621, 0.8589], ["P", 0.0592, 0.3094, 0.763], ["P", 0.0155, 0.3292, 0.9514], ["In", 0.1935, 0.8575, 0.8207], ["P", 0.2207, 0.2548, 0.8744], ["O", 0.4879, 0.5218, 0.9648], ["O", 0.4139, 0.8678, 0.7079], ["O", 0.176, 0.0722, 0.7431], ["P", 0.7905, 0.1077, 0.7378], ["In", 0.7705, 0.6019, 0.7769], ["O", 0.365, 0.6216, 0.7213], ["In", 0.4575, 0.9693, 0.7673], ["O", 0.7053, 0.2107, 0.6567], ["O", 0.2071, 0.7053, 0.6633], ["O", 0.0745, 0.7331, 0.7157], ["P", 0.1888, 0.6875, 0.6323], ["In", 0.4022, 0.4836, 0.7466], ["O", 0.2951, 0.1716, 0.6219], ["O", 0.427, 0.1214, 0.7461], ["O", 0.3592, 0.3261, 0.8915], ["O", 0.3791, 0.928, 0.8434], ["O", 0.2861, 0.7024, 0.8884], ["O", 0.6408, 0.0537, 0.8392], ["P", 0.3273, 0.1831, 0.7458], ["O", 0.3805, 0.2025, 0.9598], ["O", 0.7407, 0.4513, 0.865], ["O", 0.0094, 0.4582, 0.9623], ["O", 0.319, 0.5642, 0.8335], ["O", 0.0662, 0.8914, 0.6628], ["O", 0.8901, 0.1939, 0.9632], ["In", 0.0286, 0.999, 0.7789], ["O", 0.7729, 0.0898, 0.6195], ["In", 0.9259, 0.2184, 0.884], ["In", 0.6594, 0.8179, 0.6587], ["O", 0.9998, 0.9693, 0.9622], ["O", 0.8797, 0.9129, 0.8175], ["O", 0.4946, 0.0953, 0.803], ["O", 0.6275, 0.778, 0.6183], ["O", 0.1836, 0.3621, 0.7442], ["O", 0.8698, 0.9424, 0.6682], ["In", 0.5674, 0.0762, 0.6925], ["P", 0.5179, 0.2418, 0.9432], ["O", 0.3783, 0.0642, 0.681], ["In", 0.4611, 0.2808, 0.6825], ["O", 0.8639, 0.7043, 0.9627], ["O", 0.5707, 0.7195, 0.8173], ["O", 0.0226, 0.3254, 0.9204], ["P", 0.859, 0.4265, 0.8745], ["P", 0.4907, 0.8363, 0.9532], ["In", 0.6841, 0.8857, 0.8457], ["O", 0.8975, 0.8055, 0.7622], ["O", 0.8075, 0.3531, 0.6093], ["O", 0.7696, 0.6041, 0.622], ["O", 0.1797, 0.3227, 0.6212], ["O", 0.4837, 0.843, 0.9211], ["O", 0.6263, 0.2823, 0.7044], ["O", 0.8192, 0.9943, 0.7477], ["O", 0.6037, 0.8015, 0.7037], ["P", 0.6257, 0.5353, 0.638], ["P", 0.4703, 0.7761, 0.7207], ["O", 0.836, 0.0133, 0.8763], ["O", 0.3586, 0.7046, 0.9634], ["P", 0.8882, 0.7958, 0.8338], ["O", 0.8572, 0.5365, 0.7366], ["O", 0.5014, 0.487, 0.6185], ["O", 0.0338, 0.8588, 0.849], ["P", 0.5089, 0.0611, 0.8339], ["O", 0.5057, 0.1896, 0.8477], ["In", 0.9587, 0.9226, 0.8858], ["P", 0.2346, 0.2465, 0.6392], ["P", 0.9983, 0.97, 0.6518], ["In", 0.571, 0.2859, 0.8867], ["O", 0.6186, 0.4006, 0.6507], ["O", 0.3331, 0.3373, 0.6619], ["O", 0.1566, 0.3411, 0.9624], ["O", 0.5376, 0.7819, 0.8757], ["O", 0.666, 0.3927, 0.7821], ["O", 0.4942, 0.1374, 0.9201], ["P", 0.9189, 0.6274, 0.7098], ["P", 0.9957, 0.8348, 0.9511], ["O", 0.9277, 0.2539, 0.7419], ["O", 0.1954, 0.8184, 0.6192], ["O", 0.3605, 0.2817, 0.7714], ["O", 0.7536, 0.096, 0.7074], ["O", 0.4934, 0.9685, 0.9639], ["O", 0.4121, 0.593, 0.9104], ["In", 0.3823, 0.2357, 0.8131], ["O", 0.5212, 0.8344, 0.7501], ["O", 0.987, 0.5546, 0.8859], ["O", 0.1282, 0.8337, 0.9617], ["O", 0.2476, 0.2107, 0.8466], ["O", 0.4735, 0.4578, 0.8197], ["O", 0.0353, 0.1911, 0.7824], ["O", 0.3808, 0.2969, 0.7222], ["O", 0.275, 0.8117, 0.7828], ["In", 0.8303, 0.4339, 0.6486], ["O", 0.6792, 0.1255, 0.7548], ["O", 0.8383, 0.7031, 0.7029], ["O", 0.2057, 0.0319, 0.8022], ["O", 0.1212, 0.6474, 0.827], ["O", 0.971, 0.9523, 0.6205], ["O", 0.3735, 0.561, 0.7855], ["O", 0.7797, 0.2966, 0.8948], ["In", 0.3912, 0.4247, 0.9309], ["O", 0.1044, 0.1334, 0.6565], ["P", 0.4261, 0.7224, 0.8972], ["In", 0.6779, 0.3258, 0.7447], ["In", 0.2114, 0.6091, 0.793], ["O", 0.8671, 0.6742, 0.8161], ["O", 0.6357, 0.2713, 0.9637], ["In", 0.7592, 0.7906, 0.7306], ["O", 0.1522, 0.3485, 0.8719], ["O", 0.0402, 0.5575, 0.625], ["O", 0.6261, 0.8388, 0.9621], ["O", 0.9896, 0.8326, 0.9197], ["O", 0.9085, 0.5323, 0.6853], ["O", 0.6192, 0.6142, 0.6631], ["O", 0.5338, 0.0743, 0.6177], ["O", 0.3009, 0.6595, 0.6201], ["In", 0.1514, 0.5505, 0.8609], ["In", 0.2126, 0.8665, 0.6865], ["O", 0.0503, 0.4241, 0.7789], ["P", 0.4397, 0.5748, 0.8156], ["P", 0.6542, 0.0884, 0.6361], ["O", 0.5874, 0.9624, 0.6568], ["O", 0.5615, 0.3798, 0.9264], ["O", 0.6154, 0.6021, 0.7495]]}, "structure_after_r2scan": {"lattice_angstrom": [[9.567, 5.524, 0.0], [-9.567, 5.524, 0.0], [0.0, 0.0, 48.144]], "sites_fractional": [["Ga", 0.9832, 0.4914, 0.5861], ["Ga", 0.1657, 0.8285, 0.5814], ["Ga", 0.9962, 0.9964, 0.5826], ["Ga", 0.1671, 0.3327, 0.5826], ["Ga", 0.33, 0.6657, 0.5819], ["Ga", 0.3314, 0.1681, 0.5834], ["Ga", 0.5021, 0.5023, 0.5806], ["Ga", 0.6641, 0.8337, 0.5836], ["Ga", 0.5003, 0.0051, 0.5812], ["Ga", 0.6792, 0.3356, 0.5813], ["Ga", 0.8238, 0.6636, 0.5829], ["Ga", 0.8277, 0.1647, 0.5831], ["N", 0.1591, 0.6586, 0.569], ["N", 0.3307, 0.0019, 0.57], ["N", 0.1638, 0.1643, 0.5696], ["N", 0.3328, 0.4991, 0.5695], ["N", 0.4961, 0.8352, 0.5697], ["N", 0.5035, 0.3309, 0.5706], ["N", 0.6653, 0.6686, 0.5682], ["N", 0.8327, 0.9996, 0.5696], ["N", 0.667, 0.1656, 0.5672], ["N", 0.8347, 0.5096, 0.5675], ["N", 0.9968, 0.8294, 0.5706], ["N", 0.9989, 0.3321, 0.5716], ["Ga", 0.1648, 0.6646, 0.5292], ["Ga", 0.3332, 0.0006, 0.529], ["Ga", 0.166, 0.1661, 0.529], ["Ga", 0.333, 0.5001, 0.5288], ["Ga", 0.4999, 0.8337, 0.5291], ["Ga", 0.501, 0.3325, 0.5293], ["Ga", 0.6675, 0.6675, 0.5284], ["Ga", 0.833, 0.9999, 0.5292], ["Ga", 0.6672, 0.1666, 0.5279], ["Ga", 0.8348, 0.5022, 0.5283], ["Ga", 0.9989, 0.8319, 0.5293], ["Ga", 0.9996, 0.3339, 0.5299], ["N", 0.0, 0.5, 0.5155], ["N", 0.1667, 0.8333, 0.5155], ["N", 0.0, 0.0, 0.5155], ["N", 0.1667, 0.3333, 0.5155], ["N", 0.3333, 0.6667, 0.5155], ["N", 0.3333, 0.1667, 0.5155], ["N", 0.5, 0.5, 0.5155], ["N", 0.6667, 0.8333, 0.5155], ["N", 0.5, 0.0, 0.5155], ["N", 0.6667, 0.3333, 0.5155], ["N", 0.8333, 0.6667, 0.5155], ["N", 0.8333, 0.1667, 0.5155], ["Ga", 0.0, 0.5, 0.4749], ["Ga", 0.1667, 0.8333, 0.4749], ["Ga", 0.0, 0.0, 0.4749], ["Ga", 0.1667, 0.3333, 0.4749], ["Ga", 0.3333, 0.6667, 0.4749], ["Ga", 0.3333, 0.1667, 0.4749], ["Ga", 0.5, 0.5, 0.4749], ["Ga", 0.6667, 0.8333, 0.4749], ["Ga", 0.5, 0.0, 0.4749], ["Ga", 0.6667, 0.3333, 0.4749], ["Ga", 0.8333, 0.6667, 0.4749], ["Ga", 0.8333, 0.1667, 0.4749], ["N", 0.1667, 0.6667, 0.4616], ["N", 0.3333, 1.0, 0.4616], ["N", 0.1667, 0.1667, 0.4616], ["N", 0.3333, 0.5, 0.4616], ["N", 0.5, 0.8333, 0.4616], ["N", 0.5, 0.3333, 0.4616], ["N", 0.6667, 0.6667, 0.4616], ["N", 0.8333, 1.0, 0.4616], ["N", 0.6667, 0.1667, 0.4616], ["N", 0.8333, 0.5, 0.4616], ["N", 0.0, 0.8333, 0.4616], ["N", 1.0, 0.3333, 0.4616], ["Ga", 0.1667, 0.6667, 0.4209], ["Ga", 0.3333, 1.0, 0.4209], ["Ga", 0.1667, 0.1667, 0.4209], ["Ga", 0.3333, 0.5, 0.4209], ["Ga", 0.5, 0.8333, 0.4209], ["Ga", 0.5, 0.3333, 0.4209], ["Ga", 0.6667, 0.6667, 0.4209], ["Ga", 0.8333, 1.0, 0.4209], ["Ga", 0.6667, 0.1667, 0.4209], ["Ga", 0.8333, 0.5, 0.4209], ["Ga", 0.0, 0.8333, 0.4209], ["Ga", 1.0, 0.3333, 0.4209], ["N", 0.0, 0.5, 0.4076], ["N", 0.1667, 0.8333, 0.4076], ["N", 0.0, 0.0, 0.4076], ["N", 0.1667, 0.3333, 0.4076], ["N", 0.3333, 0.6667, 0.4076], ["N", 0.3333, 0.1667, 0.4076], ["N", 0.5, 0.5, 0.4076], ["N", 0.6667, 0.8333, 0.4076], ["N", 0.5, 0.0, 0.4076], ["N", 0.6667, 0.3333, 0.4076], ["N", 0.8333, 0.6667, 0.4076], ["N", 0.8333, 0.1667, 0.4076], ["Ga", 0.0, 0.5, 0.367], ["Ga", 0.1667, 0.8333, 0.367], ["Ga", 0.0, 0.0, 0.367], ["Ga", 0.1667, 0.3333, 0.367], ["Ga", 0.3333, 0.6667, 0.367], ["Ga", 0.3333, 0.1667, 0.367], ["Ga", 0.5, 0.5, 0.367], ["Ga", 0.6667, 0.8333, 0.367], ["Ga", 0.5, 0.0, 0.367], ["Ga", 0.6667, 0.3333, 0.367], ["Ga", 0.8333, 0.6667, 0.367], ["Ga", 0.8333, 0.1667, 0.367], ["N", 0.1667, 0.6667, 0.3537], ["N", 0.3333, 1.0, 0.3537], ["N", 0.1667, 0.1667, 0.3537], ["N", 0.3333, 0.5, 0.3537], ["N", 0.5, 0.8333, 0.3537], ["N", 0.5, 0.3333, 0.3537], ["N", 0.6667, 0.6667, 0.3537], ["N", 0.8333, 1.0, 0.3537], ["N", 0.6667, 0.1667, 0.3537], ["N", 0.8333, 0.5, 0.3537], ["N", 0.0, 0.8333, 0.3537], ["N", 1.0, 0.3333, 0.3537], ["H", 0.3333, 1.0, 0.3325], ["H", 0.1667, 0.1667, 0.3325], ["H", 0.3333, 0.5, 0.3325], ["H", 0.5, 0.8333, 0.3325], ["H", 0.6667, 0.6667, 0.3325], ["H", 0.6667, 0.1667, 0.3325], ["H", 0.8333, 0.5, 0.3325], ["H", 0.0, 0.8333, 0.3325], ["H", 1.0, 0.3333, 0.3325], ["Ga", 0.0006, 0.4965, 0.9997], ["Ga", 0.1641, 0.8337, 0.9995], ["Ga", 0.0003, 0.9982, 0.0003], ["Ga", 0.1677, 0.3357, 0.0013], ["Ga", 0.3351, 0.6668, 0.0007], ["Ga", 0.3394, 0.1711, 0.9984], ["Ga", 0.4975, 0.5008, 0.0003], ["Ga", 0.6642, 0.8324, 0.0002], ["Ga", 0.5012, 0.9995, 0.002], ["Ga", 0.6653, 0.3298, 0.0004], ["Ga", 0.8349, 0.6691, 0.0004], ["Ga", 0.8373, 0.1681, 0.0005], ["N", 0.1659, 0.6671, 0.0121], ["N", 0.333, 0.0015, 0.0123], ["N", 0.1701, 0.167, 0.0118], ["N", 0.3309, 0.501, 0.0145], ["N", 0.4998, 0.8325, 0.0151], ["N", 0.5018, 0.3353, 0.0135], ["N", 0.668, 0.6681, 0.013], ["N", 0.8335, 0.999, 0.0127], ["N", 0.6695, 0.1657, 0.0137], ["N", 0.8332, 0.499, 0.0119], ["N", 0.0007, 0.8337, 0.0148], ["N", 0.0007, 0.3332, 0.0151], ["Ga", 0.1666, 0.6668, 0.0533], ["Ga", 0.3327, 0.0003, 0.0535], ["Ga", 0.1675, 0.1667, 0.0533], ["Ga", 0.3329, 0.5004, 0.0544], ["Ga", 0.5, 0.8329, 0.0547], ["Ga", 0.5001, 0.3337, 0.0538], ["Ga", 0.667, 0.6671, 0.0537], ["Ga", 0.8332, 0.9998, 0.0536], ["Ga", 0.6676, 0.1666, 0.0541], ["Ga", 0.8335, 0.5, 0.0533], ["Ga", 0.0001, 0.8334, 0.0544], ["Ga", 0.0002, 0.3335, 0.0546], ["N", 0.0, 0.5, 0.0672], ["N", 0.1667, 0.8333, 0.0672], ["N", 0.0, 0.0, 0.0672], ["N", 0.1667, 0.3333, 0.0672], ["N", 0.3333, 0.6667, 0.0672], ["N", 0.3333, 0.1667, 0.0672], ["N", 0.5, 0.5, 0.0672], ["N", 0.6667, 0.8333, 0.0672], ["N", 0.5, 0.0, 0.0672], ["N", 0.6667, 0.3333, 0.0672], ["N", 0.8333, 0.6667, 0.0672], ["N", 0.8333, 0.1667, 0.0672], ["Ga", 0.0, 0.5, 0.1079], ["Ga", 0.1667, 0.8333, 0.1079], ["Ga", 0.0, 0.0, 0.1079], ["Ga", 0.1667, 0.3333, 0.1079], ["Ga", 0.3333, 0.6667, 0.1079], ["Ga", 0.3333, 0.1667, 0.1079], ["Ga", 0.5, 0.5, 0.1079], ["Ga", 0.6667, 0.8333, 0.1079], ["Ga", 0.5, 0.0, 0.1079], ["Ga", 0.6667, 0.3333, 0.1079], ["Ga", 0.8333, 0.6667, 0.1079], ["Ga", 0.8333, 0.1667, 0.1079], ["N", 0.1667, 0.6667, 0.1212], ["N", 0.3333, 1.0, 0.1212], ["N", 0.1667, 0.1667, 0.1212], ["N", 0.3333, 0.5, 0.1212], ["N", 0.5, 0.8333, 0.1212], ["N", 0.5, 0.3333, 0.1212], ["N", 0.6667, 0.6667, 0.1212], ["N", 0.8333, 1.0, 0.1212], ["N", 0.6667, 0.1667, 0.1212], ["N", 0.8333, 0.5, 0.1212], ["N", 0.0, 0.8333, 0.1212], ["N", 1.0, 0.3333, 0.1212], ["Ga", 0.1667, 0.6667, 0.1618], ["Ga", 0.3333, 1.0, 0.1618], ["Ga", 0.1667, 0.1667, 0.1618], ["Ga", 0.3333, 0.5, 0.1618], ["Ga", 0.5, 0.8333, 0.1618], ["Ga", 0.5, 0.3333, 0.1618], ["Ga", 0.6667, 0.6667, 0.1618], ["Ga", 0.8333, 1.0, 0.1618], ["Ga", 0.6667, 0.1667, 0.1618], ["Ga", 0.8333, 0.5, 0.1618], ["Ga", 0.0, 0.8333, 0.1618], ["Ga", 1.0, 0.3333, 0.1618], ["N", 0.0, 0.5, 0.1751], ["N", 0.1667, 0.8333, 0.1751], ["N", 0.0, 0.0, 0.1751], ["N", 0.1667, 0.3333, 0.1751], ["N", 0.3333, 0.6667, 0.1751], ["N", 0.3333, 0.1667, 0.1751], ["N", 0.5, 0.5, 0.1751], ["N", 0.6667, 0.8333, 0.1751], ["N", 0.5, 0.0, 0.1751], ["N", 0.6667, 0.3333, 0.1751], ["N", 0.8333, 0.6667, 0.1751], ["N", 0.8333, 0.1667, 0.1751], ["Ga", 0.0, 0.5, 0.2158], ["Ga", 0.1667, 0.8333, 0.2158], ["Ga", 0.0, 0.0, 0.2158], ["Ga", 0.1667, 0.3333, 0.2158], ["Ga", 0.3333, 0.6667, 0.2158], ["Ga", 0.3333, 0.1667, 0.2158], ["Ga", 0.5, 0.5, 0.2158], ["Ga", 0.6667, 0.8333, 0.2158], ["Ga", 0.5, 0.0, 0.2158], ["Ga", 0.6667, 0.3333, 0.2158], ["Ga", 0.8333, 0.6667, 0.2158], ["Ga", 0.8333, 0.1667, 0.2158], ["N", 0.1667, 0.6667, 0.2291], ["N", 0.3333, 1.0, 0.2291], ["N", 0.1667, 0.1667, 0.2291], ["N", 0.3333, 0.5, 0.2291], ["N", 0.5, 0.8333, 0.2291], ["N", 0.5, 0.3333, 0.2291], ["N", 0.6667, 0.6667, 0.2291], ["N", 0.8333, 1.0, 0.2291], ["N", 0.6667, 0.1667, 0.2291], ["N", 0.8333, 0.5, 0.2291], ["N", 0.0, 0.8333, 0.2291], ["N", 1.0, 0.3333, 0.2291], ["H", 0.3333, 1.0, 0.2503], ["H", 0.1667, 0.1667, 0.2503], ["H", 0.3333, 0.5, 0.2503], ["H", 0.5, 0.8333, 0.2503], ["H", 0.6667, 0.6667, 0.2503], ["H", 0.6667, 0.1667, 0.2503], ["H", 0.8333, 0.5, 0.2503], ["H", 0.0, 0.8333, 0.2503], ["H", 1.0, 0.3333, 0.2503], ["O", 0.1346, 0.1356, 0.8934], ["O", 0.9339, 0.3864, 0.8548], ["O", 0.7923, 0.7736, 0.8602], ["P", 0.0635, 0.3196, 0.7657], ["P", 0.0098, 0.3297, 0.9517], ["In", 0.1997, 0.8692, 0.8231], ["P", 0.224, 0.2626, 0.8748], ["O", 0.4773, 0.5283, 0.965], ["O", 0.4183, 0.8715, 0.7074], ["O", 0.1759, 0.081, 0.7442], ["P", 0.7939, 0.1169, 0.7401], ["In", 0.7753, 0.6107, 0.7785], ["O", 0.3723, 0.6279, 0.7218], ["In", 0.4578, 0.9767, 0.7685], ["O", 0.7071, 0.2164, 0.657], ["O", 0.2116, 0.7093, 0.6633], ["O", 0.0775, 0.7412, 0.7154], ["P", 0.1915, 0.6893, 0.6324], ["In", 0.4056, 0.4908, 0.748], ["O", 0.3011, 0.1766, 0.6219], ["O", 0.4251, 0.1248, 0.7467], ["O", 0.3649, 0.3569, 0.8901], ["O", 0.3864, 0.952, 0.8457], ["O", 0.3051, 0.6342, 0.8975], ["O", 0.6491, 0.0667, 0.8387], ["P", 0.3283, 0.1894, 0.7467], ["O", 0.3803, 0.2008, 0.9598], ["O", 0.7576, 0.4811, 0.8679], ["O", 0.0013, 0.4584, 0.962], ["O", 0.3266, 0.5656, 0.8352], ["O", 0.0692, 0.8918, 0.6622], ["O", 0.8818, 0.1942, 0.9629], ["In", 0.0319, 0.008, 0.7803], ["O", 0.7798, 0.0982, 0.6201], ["In", 0.9195, 0.2283, 0.8841], ["In", 0.6664, 0.8236, 0.6593], ["O", 0.9946, 0.9666, 0.9623], ["O", 0.8828, 0.9231, 0.8188], ["O", 0.4977, 0.1068, 0.8039], ["O", 0.6351, 0.7867, 0.6188], ["O", 0.1862, 0.3723, 0.7463], ["O", 0.8765, 0.9483, 0.6683], ["In", 0.5742, 0.0829, 0.6932], ["P", 0.5168, 0.2464, 0.9432], ["O", 0.3841, 0.0702, 0.6812], ["In", 0.4634, 0.286, 0.6834], ["O", 0.8636, 0.7015, 0.9625], ["O", 0.5785, 0.7264, 0.8189], ["O", 0.0193, 0.3254, 0.9207], ["P", 0.8733, 0.451, 0.8765], ["P", 0.4953, 0.8434, 0.9534], ["In", 0.6919, 0.8977, 0.8464], ["O", 0.9015, 0.8137, 0.7636], ["O", 0.8066, 0.3576, 0.6096], ["O", 0.7712, 0.6066, 0.6222], ["O", 0.1812, 0.3226, 0.6213], ["O", 0.4925, 0.8517, 0.921], ["O", 0.6277, 0.2872, 0.7055], ["O", 0.8221, 0.0028, 0.7499], ["O", 0.611, 0.81, 0.7049], ["P", 0.6273, 0.5392, 0.6382], ["P", 0.4751, 0.7829, 0.7213], ["O", 0.8417, 0.0239, 0.8772], ["O", 0.3626, 0.7098, 0.9626], ["P", 0.8938, 0.8075, 0.8353], ["O", 0.8616, 0.5455, 0.7368], ["O", 0.5043, 0.4917, 0.6185], ["O", 0.0395, 0.8725, 0.8505], ["P", 0.5184, 0.078, 0.8349], ["O", 0.5259, 0.2128, 0.8481], ["In", 0.9666, 0.9361, 0.8874], ["P", 0.2397, 0.2499, 0.6393], ["P", 0.004, 0.9741, 0.6518], ["In", 0.5858, 0.3047, 0.8872], ["O", 0.6196, 0.4049, 0.6512], ["O", 0.3378, 0.3425, 0.6619], ["O", 0.1483, 0.3416, 0.9631], ["O", 0.5175, 0.8173, 0.8716], ["O", 0.6751, 0.4016, 0.7831], ["O", 0.498, 0.1484, 0.9191], ["P", 0.9214, 0.6362, 0.71], ["P", 0.9942, 0.834, 0.9512], ["O", 0.9301, 0.2634, 0.745], ["O", 0.1999, 0.8204, 0.619], ["O", 0.3646, 0.2892, 0.7722], ["O", 0.7606, 0.1076, 0.7095], ["O", 0.4945, 0.9739, 0.9637], ["O", 0.5398, 0.66, 0.9069], ["In", 0.3875, 0.2433, 0.8138], ["O", 0.5219, 0.8432, 0.7507], ["O", 0.0046, 0.5723, 0.8887], ["O", 0.128, 0.8356, 0.9617], ["O", 0.2556, 0.2201, 0.8472], ["O", 0.4838, 0.4659, 0.8197], ["O", 0.0413, 0.2009, 0.7847], ["O", 0.3813, 0.3027, 0.7229], ["O", 0.2805, 0.8186, 0.7858], ["In", 0.8323, 0.4405, 0.6487], ["O", 0.6803, 0.1328, 0.7565], ["O", 0.8408, 0.7129, 0.7038], ["O", 0.2085, 0.0389, 0.803], ["O", 0.1409, 0.6633, 0.8318], ["O", 0.9771, 0.9587, 0.6205], ["O", 0.3819, 0.5727, 0.7869], ["O", 0.7875, 0.3162, 0.8959], ["In", 0.4256, 0.4696, 0.9269], ["O", 0.1123, 0.1359, 0.6571], ["P", 0.4624, 0.7344, 0.8977], ["In", 0.6836, 0.3362, 0.7454], ["In", 0.219, 0.6169, 0.7969], ["O", 0.8776, 0.6887, 0.8172], ["O", 0.6369, 0.278, 0.9633], ["In", 0.763, 0.7987, 0.7321], ["O", 0.1403, 0.341, 0.871], ["O", 0.042, 0.5607, 0.6253], ["O", 0.6303, 0.8466, 0.9624], ["O", 0.989, 0.8327, 0.9197], ["O", 0.9075, 0.5414, 0.6852], ["O", 0.6214, 0.6192, 0.6632], ["O", 0.5373, 0.0732, 0.6181], ["O", 0.3017, 0.6587, 0.62], ["In", 0.1647, 0.5557, 0.8645], ["In", 0.2178, 0.8717, 0.6861], ["O", 0.0568, 0.4349, 0.7819], ["P", 0.4483, 0.5818, 0.8168], ["P", 0.6594, 0.0933, 0.6365], ["O", 0.5969, 0.9693, 0.6578], ["O", 0.5636, 0.3878, 0.9268], ["O", 0.6198, 0.6085, 0.7509]]}, "definitions": "The barrier for holes is the channel's valence edge less the insulator's, and that for electrons is the insulator's conduction edge less the channel's. By our own rule, the glass's valence edge passes over one filled level for every 20 anions, which in oxides usually puts it 0.2 to 0.7 eV under the highest, and with nitrogen can put it further. Its conduction edge passes over up to as many empty levels that are spread over fewer than ten atoms.", "run_times": ["r²SCAN and HSE06 on the channel's crystal (4 atoms): 11 s on 16 vCPUs (Intel Xeon).", "melt, quench and vibrations of the glass with PET-MAD, 6 runs (114 atoms): 2,423 to 3,246 s each on 4 vCPUs (AMD EPYC).", "r²SCAN relaxation of the glass in the DFT code, 6 runs (114 atoms): 296 to 1,104 s each on 16 vCPUs (AMD EPYC, Intel Xeon).", "levels of the glass in the DFT code, once with HSE06 and twice with dielectric-dependent PBE0, 6 runs (114 atoms): 406 to 726 s each on 16 vCPUs (AMD EPYC, Intel Xeon).", "melt and quench of the insulator on the channel with PET-MAD, 10 runs (297 atoms): 1,198 to 2,196 s each on 16 vCPUs (AMD EPYC).", "r²SCAN relaxation of the stack in the DFT code, 10 runs (387 atoms): 437 to 771 s each on 16 vCPUs (AMD EPYC)."]}